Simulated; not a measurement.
{"formula": "SmBiW2O9", "space_group": "Pnma", "property": "formation and cohesive energy", "units": {"formation energy": "eV per atom"}, "notes": ["The measured volume is a single paper's, mostly at room temperature, and other papers' can differ from it by 1 or 2%.", "These energies are for 0 K, without zero-point motion, and without spin–orbit coupling unless their method names it.", "The starting structure is a measured one from the Crystallography Open Database, with 52 atoms in the primitive cell.", "Our PAW files hold the 4f electrons of Sm in the core, as those of a trivalent ion, so its 4f moments and levels are left out unless a method treats that shell by name.", "The ground states with a U are in PBE+U (U = 6.2 eV on W).", "A method without structure_from relaxed the crystal itself. Its time sums all of its runs on this crystal, with any search of magnetic orders. A method with structure_from starts from that ground state, whose runs its time leaves out, and so does one with relaxed_again_from, which then relaxes the crystal by its own method. Runs on elements and free atoms, which many crystals share, are mostly left out too. Machines differ, so like runs' times can differ severalfold. K-points are counted before symmetry."], "calculated": {"the local density approximation": [{"method": "LDA", "program": "our DFT code", "notes": ["Its PAW files were made for PBE, and in tests two programs' LDA formation energies typically differed by 0.01 eV per atom, and by 0.02 in oxides."], "values": {"formation energy": -2.608}, "volume_above_measured_percent": -3.6, "vCPU_hours": 1.9, "longest_run": "Our DFT code, LDA relaxation (52 atoms, 20 k-points, 12 steps): 2.5 min on 16 vCPUs (Intel Xeon)"}], "GGAs": [{"method": "BLYP", "program": "our DFT code", "values": {"formation energy": -2.457}, "volume_above_measured_percent": 7.6, "vCPU_hours": 2.1, "longest_run": "Our DFT code, BLYP relaxation (52 atoms, 20 k-points, 16 steps): 3.7 min on 16 vCPUs (AMD EPYC)"}, {"method": "PBE", "program": "VASP 6.6.1", "values": {"formation energy": -2.314}, "volume_above_measured_percent": 3.8}, {"method": "PBE", "program": "our DFT code", "values": {"formation energy": -2.316}, "volume_above_measured_percent": 3.7, "vCPU_hours": 2.0, "longest_run": "Our DFT code, PBE relaxation (52 atoms, 18 k-points, 8 steps): 2.1 min on 16 vCPUs (AMD EPYC)"}, {"method": "PBEsol", "program": "our DFT code", "values": {"formation energy": -2.36}, "volume_above_measured_percent": -0.6, "vCPU_hours": 2.1, "longest_run": "Our DFT code, PBEsol relaxation (52 atoms, 20 k-points, 11 steps): 3.2 min on 16 vCPUs (Intel Xeon)"}, {"method": "PBEsol", "program": "VASP 6.6.1", "values": {"formation energy": -2.362}, "volume_above_measured_percent": -0.5}, {"method": "revPBE", "program": "our DFT code", "values": {"formation energy": -2.18}, "volume_above_measured_percent": 6.8, "vCPU_hours": 2.1, "longest_run": "Our DFT code, revPBE relaxation (52 atoms, 20 k-points, 16 steps): 3.2 min on 16 vCPUs (AMD EPYC)"}, {"method": "RPBE", "program": "our DFT code", "values": {"formation energy": -2.18}, "volume_above_measured_percent": 7.9, "vCPU_hours": 2.1, "longest_run": "Our DFT code, RPBE relaxation (52 atoms, 20 k-points, 17 steps): 2.3 min on 16 vCPUs (AMD EPYC)"}], "GGAs with dispersion forces": [{"method": "BEEF-vdW", "program": "VASP 6.6.1", "values": {"formation energy": -2.34}, "volume_above_measured_percent": 5.2}, {"method": "optB86b-vdW", "program": "VASP 6.6.1", "values": {"formation energy": -2.46}, "volume_above_measured_percent": 0.7}, {"method": "optB88-vdW", "program": "VASP 6.6.1", "values": {"formation energy": -2.55}, "volume_above_measured_percent": 1.8}, {"method": "PBE+D3", "program": "our DFT code", "values": {"formation energy": -2.335}, "volume_above_measured_percent": 1.3, "vCPU_hours": 2.0, "longest_run": "Our DFT code, PBE+D3 relaxation (52 atoms, 20 k-points, 13 steps): 2.4 min on 16 vCPUs (AMD EPYC)"}, {"method": "rev-vdW-DF2", "program": "VASP 6.6.1", "values": {"formation energy": -2.449}, "volume_above_measured_percent": 1.1}, {"method": "revPBE+D3", "program": "our DFT code", "values": {"formation energy": -2.228}, "volume_above_measured_percent": 1.7, "vCPU_hours": 2.1, "longest_run": "Our DFT code, revPBE+D3 relaxation (52 atoms, 20 k-points, 14 steps): 3.2 min on 16 vCPUs (AMD EPYC)"}, {"method": "rVV10", "program": "VASP 6.6.1", "values": {"formation energy": -2.5}, "volume_above_measured_percent": 3.6}, {"method": "vdW-DF-cx", "program": "VASP 6.6.1", "values": {"formation energy": -2.389}, "volume_above_measured_percent": -0.2}, {"method": "vdW-DF2", "program": "VASP 6.6.1", "values": {"formation energy": -2.647}, "volume_above_measured_percent": 8.2}, {"method": "vdW-DF3-opt2", "program": "VASP 6.6.1", "values": {"formation energy": -2.483}, "volume_above_measured_percent": 0.6}], "meta-GGAs": [{"method": "LAK", "program": "VASP 6.6.1", "values": {"formation energy": -2.578}, "volume_above_measured_percent": 3.2}, {"method": "MS2", "program": "VASP 6.6.1", "values": {"formation energy": -2.313}, "volume_above_measured_percent": -0.2}, {"method": "revTPSS", "program": "VASP 6.6.1", "notes": ["In our tests this functional took one or more elements, which it isn't run on, to energies that seem too low by over 0.1 eV per atom. A compound could do the same."], "values": {"formation energy": -2.271}, "volume_above_measured_percent": 1.2}, {"method": "r²SCAN", "program": "our DFT code", "values": {}, "volume_above_measured_percent": 0.5}, {"method": "r²SCAN", "program": "VASP 6.6.1", "values": {}, "volume_above_measured_percent": 0.6}, {"method": "r²SCAN+D3", "program": "our DFT code", "values": {"formation energy": -2.516}, "volume_above_measured_percent": -0.5, "vCPU_hours": 1.0, "longest_run": "Our DFT code, r²SCAN+D3 single point with band energies (52 atoms, 20 k-points, bands at 42 k-points): 41 s on 16 vCPUs (AMD EPYC)"}, {"method": "r²SCAN+D4", "program": "our DFT code", "values": {}, "volume_above_measured_percent": -0.4, "vCPU_hours": 1.3, "longest_run": "Our DFT code, r²SCAN+D4 single point with band energies (52 atoms, 20 k-points, bands at 42 k-points): 67 s on 16 vCPUs (AMD EPYC)"}, {"method": "r²SCAN+rVV10", "program": "our DFT code", "values": {"formation energy": -2.539}, "volume_above_measured_percent": -0.9}, {"method": "SCAN", "program": "VASP 6.6.1", "values": {"formation energy": -2.46}, "volume_above_measured_percent": -0.1}, {"method": "r²SCAN+rVV10, corrected for spin–orbit coupling", "program": "our DFT code", "structure_from": "r²SCAN+rVV10", "spin_orbit_shift_from": {"formation energy": "r²SCAN+SOC in VASP"}, "values": {"formation energy": -2.491}}, {"method": "r²SCAN, corrected for spin–orbit coupling", "program": "our DFT code", "structure_from": "r²SCAN", "spin_orbit_shift_from": {}, "values": {}}], "functionals with a Hubbard U": [{"method": "PBE+U", "program": "our DFT code", "is_fitted_to_such_measurements": true, "notes": ["The reference energies of O₂, F₂, Cl₂ and each metal with a U, and most values of U, were fitted to measured formation enthalpies, which may have included this crystal's."], "values": {"formation energy": -2.461}, "volume_above_measured_percent": 3.6, "vCPU_hours": 3.2, "longest_run": "Our DFT code, PBE+U relaxation (52 atoms, 20 k-points, 13 steps): 4.4 min on 16 vCPUs (Intel Xeon)"}], "hybrid functionals": [{"method": "B3LYP", "program": "our DFT code", "values": {"formation energy": -2.498}, "volume_above_measured_percent": 4.2, "vCPU_hours": 16, "longest_run": "Our DFT code, B3LYP relaxation (52 atoms, 12 k-points, 9 steps): 22 min on 32 vCPUs (Intel Xeon)"}, {"method": "HSE06", "program": "our DFT code", "values": {}, "volume_above_measured_percent": 0.8, "vCPU_hours": 33, "longest_run": "Our DFT code, HSE06 relaxation (52 atoms, 12 k-points, 9 steps): 35 min on 32 vCPUs (Intel Xeon)"}, {"method": "HSE06+D3", "program": "our DFT code", "values": {"formation energy": -2.297}, "volume_above_measured_percent": -2.0, "vCPU_hours": 11, "longest_run": "Our DFT code, HSE06+D3 relaxation (52 atoms, 12 k-points, 8 steps): 13 min on 32 vCPUs (AMD EPYC)"}, {"method": "HSEsol", "program": "our DFT code", "values": {"formation energy": -2.367}, "volume_above_measured_percent": -2.2, "vCPU_hours": 17, "longest_run": "Our DFT code, HSEsol relaxation (52 atoms, 12 k-points, 10 steps): 20 min on 32 vCPUs (AMD EPYC)"}, {"method": "PBE0", "program": "our DFT code", "values": {}, "volume_above_measured_percent": 0.7, "vCPU_hours": 11, "longest_run": "Our DFT code, PBE0 relaxation (52 atoms, 12 k-points, 8 steps): 11 min on 32 vCPUs (AMD EPYC)"}, {"method": "r²SCAN0", "program": "our DFT code", "values": {}, "volume_above_measured_percent": -1.0, "vCPU_hours": 16, "longest_run": "Our DFT code, r²SCAN0 relaxation (52 atoms, 12 k-points, 9 steps): 16 min on 32 vCPUs (AMD EPYC)"}, {"method": "r²SCANh", "program": "our DFT code", "values": {}, "volume_above_measured_percent": -0.1, "vCPU_hours": 11, "longest_run": "Our DFT code, r²SCANh relaxation (52 atoms, 12 k-points, 8 steps): 11 min on 32 vCPUs (AMD EPYC)"}, {"method": "HSE06, corrected for spin–orbit coupling", "program": "our DFT code", "structure_from": "HSE06", "spin_orbit_shift_from": {}, "values": {}}]}, "without_a_value": [{"methods": ["HSE06 in VASP"], "why": "Our set-up doesn't run it."}, {"methods": ["AM05 in VASP"], "why": "It ran, and gave no value of this that we count. Its report says: Elemental O couldn't be calculated in AM05, so there is no formation energy."}, {"methods": ["r²SCAN in ABINIT"], "why": "Our set-up doesn't run it."}, {"methods": ["r²SCAN-L in VASP"], "why": "Our set-up doesn't run it."}, {"methods": ["OFR2 in VASP"], "why": "Our set-up doesn't run it."}]}